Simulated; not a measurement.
{"formula": "FeAmO3", "space_group": "Pnma", "property": "magnetic ground state among collinear orders", "method": {"name": "r²SCAN+U (U = 2.5 eV on Fe)", "program": "dft", "known_error": "On oxides and halides with a U in our tests, it told rightly whether a magnet has a net moment or is an antiferromagnet in 158 of 184, missed measured ordered moments by 0.3 μB on average, and gave an order to 10 of 11 that really have none."}, "notes": ["The moments are spins alone, and a site's is that within a sphere whose radius is about 0.4 of its atom's shortest bond.", "A label such as O2 counts that element's sites, in the structure's order.", "The values with spin–orbit coupling rest on a further run, with no atom moved and the spins started along c. All the others leave it out.", "Nearly all the compounds of Am from which the hull is built are copies of like elements' compounds, so a missing competing phase is likelier than usual.", "A partly filled 5f shell has several states in r²SCAN, and a calculation can end in one that is up to 0.1 eV per atom above the lowest, with another gap and another ranking of the magnetic orders. In our tests against measurement, r²SCAN bound trivalent americium too weakly, by about 0.8 eV for each Am atom, and tetravalent by 0.4. So it can make americium divalent where it really isn't.", "The moments on americium are the spins alone, without the orbital moment. In trivalent americium, the usual kind, the orbital moment cancels the spin, so americium may really have no moment.", "The fillings of the 5f orbitals in these states weren't compared, so some of the difference between them may not be a coupling of the spins.", "r²SCAN puts the filled 5f levels of americium too high and the empty ones too low, so the real gap may be much wider than r²SCAN's, as it was by 1.5 to 2 eV in our tests of three dioxides."], "caution": "Some of these results are doubtful; see the notes after them.", "structure": {"cell": {"a": 5.565, "b": 7.787, "c": 5.455}, "sites": [["Fe", "4a", 0, 0, 0], ["Am", "4c", 0.0432, 0.25, 0.4965], ["O", "4c", 0.477, 0.25, 0.5783], ["O", "8d", 0.1914, 0.5379, 0.6912]], "relaxed_in": "r²SCAN+U (U = 2.5 eV on Fe)", "starting_structure": "a guess, made by putting other elements into another crystal's structure, with its cell estimated from like compounds, by learned potentials and a fit to DFT's volumes"}, "values": {"magnetic_order": "ferrimagnetic", "kind_of_order_is_decided_in_this_method": true, "net_moment_μB_per_formula_unit": 6.0, "magnetisation_T": 1.18, "site_moments_μB": {"Fe": [3.93, -3.9], "Am": 5.43, "O2": -0.03}, "with_spin_orbit": {"sizes_of_spin_moments_μB": {"Fe": 3.91, "Am": 5.24}, "net_spin_moment_μB_per_formula_unit": 5.83}, "without_it_on_the_same_k_points": {"sizes_of_spin_moments_μB": {"Fe": 3.92, "Am": 5.43}, "net_spin_moment_μB_per_formula_unit": 6.0}, "list_of_orders": [{"order": "the ground state's order (spins opposed in half of the Am–Fe pairs at 3.22 Å, none of the Am–Am pairs at 3.89 Å, all of the Fe–Fe pairs at 3.91 Å, none of the Am–Am pairs at 3.94 Å and none at 5.31 Å)", "energy_meV_per_magnetic_atom": -144}, {"order": "spins opposed in half of the Am–Fe pairs at 3.22 Å, all of the Am–Am pairs at 3.89 Å, all of the Fe–Fe pairs at 3.91 Å, all of the Am–Am pairs at 3.94 Å and none at 5.31 Å", "energy_meV_per_magnetic_atom": -143}, {"order": "spins opposed in half of the Am–Fe pairs at 3.22 Å, half of the Am–Am pairs at 3.89 Å, all of the Fe–Fe pairs at 3.91 Å, half of the Am–Am pairs at 3.94 Å and half at 5.31 Å", "energy_meV_per_magnetic_atom": -142}, {"order": "spins opposed in half of the Am–Fe pairs at 3.22 Å, all of the Am–Am pairs at 3.89 Å, all of the Fe–Fe pairs at 3.91 Å, half of the Am–Am pairs at 3.94 Å and all at 5.31 Å", "energy_meV_per_magnetic_atom": -140}, {"order": "Am opposed to Fe (spins opposed in all of the Am–Fe pairs at 3.22 Å, none of the Am–Am pairs at 3.89 Å, none of the Fe–Fe pairs at 3.91 Å, none of the Am–Am pairs at 3.94 Å and none at 5.31 Å)", "energy_meV_per_magnetic_atom": -74}, {"order": "parallel spins", "energy_meV_per_magnetic_atom": 0}]}, "ground_state": {"method": "r²SCAN+U", "program": "dft", "energy_above_hull_meV_per_atom": 16}, "notes_on_the_results": {"notes": ["By their coarse meshes of k-points, the list's energies can be several meV off.", "The lowest calculated mixture of competing phases rests on the fitted energy of Fe, with which that metal's compounds are usually off by 0.1 eV for each of its atoms, and seldom by over 0.3. Alloys and other metal-rich compounds of Fe are left out in r²SCAN+U, and one of them might lower the mixture.", "Spins are opposed in half of the Am–Fe pairs at 3.20 Å and in half at 3.34 Å. The pairs that O bridges at over 140° are Fe–O–Fe at 3.90 Å (149 to 154°), all opposed; and Am–O–Am at 5.28 Å (157°), all parallel.", "This is the lowest state found from 38 collinear starts. The list's distances and energies, per Fe or Am atom, are from rougher runs with fewer k-points, on the structure relaxed from parallel spins. With the two compared states relaxed and with the full k-points, this state lies 147 meV per Fe or Am atom below parallel spins. The list leaves out further states, from −140 up.", "The electrons with a U may settle in several states, and this is the lowest that a search found in this cell."]}}